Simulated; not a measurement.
{"title": "The resistivity that dilute Zn adds to TiSi2", "method": "Plane-wave PAW DFT in our DFT code, at 570 eV with a Fermi–Dirac smearing of 0.1 eV. In a small cell of 96 sites, r²SCAN relaxed each defect from one or more shaken starts with no symmetry, and the lowest end was searched for lower electronic and magnetic states in each functional but LAK, which is run without spin, and only where r²SCAN finds no moment. A moment that gains under 0.01 eV is dropped. That form, and up to two within 0.2 eV of it, were then relaxed with their symmetry held in a large cell of 192 sites at the crystal's own lattice, which chose between them. The resistivity is that of a lone defect in the infinite metal, to all orders in the large cell's self-consistent potential (on 3×3×3 k-points), and is averaged over its equivalent sites and orientations. One at.% is one defect for each 100 of the crystal's atoms. PBEsol, RPBE and LAK take the same structure, scaled to their own volume of the crystal. It's the cold, dilute limit, with no phonons, clusters or Kondo effect, and with no spin–orbit coupling unless that is named.", "our tests": "In our r²SCAN tests on about ten symmetric defects in six good metals, a denser mesh or a smearing of 0.04 eV changed the resistivity by at most 2%, and a cell of half the size by at most 4% (or 5% for one very weak scatterer). On 28 impurities' places, about twice as many fresh starts of the same kinds found nothing lower by more than about 0.01 eV, but other kinds of start often did. The functionals' spread is no bound on the error. Where H, B, C, N, O, F, P, S, Cl or Ar stands for a host atom, it was also searched from farther off that site. That found a lower form or pair at about one site in five, as their records say. Other guests had that search only in a few roomy hosts. About 600 of the searched sites also had a wider search in VASP, which led to a still lower form or pair at about 4% of them, so some of the rest probably have one too.", "lab check": "This method passed its lab check on elemental metals. The main method differed from the measured residual resistivities of 67 solutes and vacancies, in 12 elemental metals, by 30% on average, where our limit for passing is 35%. The 6 vacancies were off by a factor of 1.6 on average (5 too high), and the 12 solutes in cobalt by a factor of 1.6 on average (11 too low). The worst was a magnetic solute, too low by a factor of 4.9 in r²SCAN, but within a quarter in three other functionals. The main method differed from 6 less certain values, among them Ru's only two, by a factor of 2.3 on average. We found no measurement for Rh, Ir or a compound.", "host": {"formula": "TiSi2", "structure": "C54", "space group": "Fddd (70)", "a, b and c in r²SCAN, Å": [4.779, 8.229, 8.523]}, "defects": [{"defect": "Zn on the Ti site", "the added resistivity in the dilute limit, in µΩ·cm per at.%, as a mean over directions": {"r²SCAN": 35.8, "PBEsol": 36.9, "RPBE": 35.7, "LAK": 34.8}, "the methods' range, as % of their mean": 6, "that resistivity along each axis, in r²SCAN": {"a": 36.0, "b": 33.8, "c": 37.5}, "that resistivity from the small cell, in r²SCAN": {"relaxed": 35.8, "with the host's atoms left on their sites": 30.0}, "the relaxed defect, in r²SCAN": {"nearest atoms' distances from it, Å (and those of their sites in the perfect crystal)": ["4 Si at 2.60 (2.55)", "4 Si at 2.85 (2.74)", "2 Si at 2.91 (2.78)", "4 Ti at 3.20 (3.19)"], "largest move of a host atom, Å": 0.13, "swelling of the crystal at a fixed number of sites, Å³, from the stress": 1.9, "Bader charge, e": 0.28, "host atoms' median Bader charges, e": {"Ti": 1.25, "Si": -0.62}}, "search": {"starts": 1}}, {"defect": "Zn on the Si site", "the added resistivity in the dilute limit, in µΩ·cm per at.%, as a mean over directions": {"r²SCAN": 7.95, "PBEsol": 7.73, "RPBE": 8.12, "LAK": 7.96}, "the methods' range, as % of their mean": 5, "that resistivity along each axis, in r²SCAN": {"a": 7.79, "b": 7.84, "c": 8.22}, "that resistivity from the small cell, in r²SCAN": {"relaxed": 7.87, "with the host's atoms left on their sites": 7.39}, "the relaxed defect, in r²SCAN": {"nearest atoms' distances from it, Å (and those of their sites in the perfect crystal)": ["2 Si at 2.53 (2.53)", "2 Ti at 2.61 (2.54)", "1 Si at 2.69 (2.70)", "2 Si at 2.71 (2.78)", "2 Ti at 2.79 (2.75)", "1 Ti at 2.81 (2.75)", "2 Si at 3.15 (3.18)", "2 Si at 3.16 (3.21)"], "largest move of a host atom, Å": 0.07, "swelling of the crystal at a fixed number of sites, Å³, from the stress": 3.9, "Bader charge, e": -0.19, "host atoms' median Bader charges, e": {"Ti": 1.25, "Si": -0.63}}, "search": {"starts": 1}}], "where it sits": {"about": "Each place's energy over the lowest one's, in eV, with any host atom that it replaces returned to the crystal. Vibrations are left out, and this doesn't say how much dissolves. The energies depend on the host's chemical potentials, and are given at the two outer bounds, where one of its own point defects costs nothing. A compound that forms a second phase first can stop an eV or more short of either. A functional is left out if those defects lack it, or if in it they would form by themselves. A place that is lowest at both bounds is lowest at any composition, and otherwise these don't settle it.", "at the bound that is rich in Ti": {"on the Ti site": {"r²SCAN": 3.36, "PBEsol": 3.28, "RPBE": 3.1}, "on the Si site": {"r²SCAN": 0.0, "PBEsol": 0.0, "RPBE": 0.0}}, "at the bound that is rich in Si": {"on the Ti site": {"r²SCAN": 0.0, "PBEsol": 0.0, "RPBE": 0.0}, "on the Si site": {"r²SCAN": 2.13, "PBEsol": 2.01, "RPBE": 1.94}}, "halfway between those": {"on the Ti site": {"r²SCAN": 0.62, "PBEsol": 0.63, "RPBE": 0.58}, "on the Si site": {"r²SCAN": 0.0, "PBEsol": 0.0, "RPBE": 0.0}}}, "series": ["The resistivity of Zn in place of an atom in conductors for wiring", "The resistivity of foreign atoms on the Ti site of TiSi2", "The resistivity of foreign atoms on the Si site of TiSi2"], "structures, in r²SCAN": {"crystal": {"primitive vectors, Å": [[2.3894, 4.1146, 0.0], [-2.3894, 4.1146, 0.0], [2.3894, 0.0, 4.2614]], "atoms, Å": ["Ti 1.1947 6.172 2.1307", "Ti 0 4.1146 0", "Si 1.1947 0.7206 2.1307", "Si 1.1947 3.394 2.1307", "Si 0 1.3367 0", "Si 0 6.8926 0"], "supercell, in primitive vectors": [[2, 0, 2], [-4, 2, 2], [2, -4, -2]]}, "Zn on the Ti site": {"place in the crystal, Å": [1.195, 6.172, 2.131], "nearest atoms, from there": ["Zn 0 0 0", "Si 1.204 -0.77 -2.17", "Si -1.204 0.77 -2.17", "Si 1.204 0.77 2.17", "Si -1.204 -0.77 2.17", "Si 2.475 -1.41 0.036", "Si 2.475 1.41 -0.036", "Si -2.475 -1.41 -0.036", "Si -2.475 1.41 0.036", "Si 0 2.909 0", "Si 0 -2.909 0", "Ti 1.182 2.066 -2.132", "Ti -1.182 -2.066 -2.132", "Ti 1.182 -2.066 2.132", "Ti -1.182 2.066 2.132", "Si -1.202 3.38 -2.128", "Si 1.202 3.38 2.128", "Si -1.202 -3.38 2.128", "Si 1.202 -3.38 -2.128", "Si -3.593 -0.709 -2.149", "Si -3.593 0.709 2.149", "Si 3.593 0.709 -2.149", "Si 3.593 -0.709 2.149", "Si -0.003 -1.32 -4.279", "Si 0.003 1.32 -4.279", "Si 0.003 -1.32 4.279", "Si -0.003 1.32 4.279"]}, "Zn on the Si site": {"place in the crystal, Å": [1.195, 0.721, 2.131], "nearest atoms, from there": ["Zn 0 -0.026 0", "Si -1.191 0.616 -2.141", "Si 1.191 0.616 2.141", "Ti -1.218 -0.733 2.194", "Ti 1.218 -0.733 -2.194", "Si 0 2.665 0", "Si 2.334 -1.403 -0.004", "Si -2.334 -1.403 0.004", "Ti 2.425 1.358 0.003", "Ti -2.425 1.358 -0.003", "Ti 0 -2.84 0", "Si -1.175 2.015 2.114", "Si 1.175 2.015 -2.114", "Si -1.174 -2.038 -2.118", "Si 1.174 -2.038 2.118", "Ti -1.198 3.396 -2.129", "Ti 1.198 3.396 2.129", "Si -3.586 0.608 2.138", "Si 3.586 0.608 -2.138", "Ti 3.588 -0.726 2.128", "Ti -3.588 -0.726 -2.128", "Si -1.202 -3.501 2.137", "Si 1.202 -3.501 -2.137", "Ti -0.001 1.339 4.273", "Ti 0.001 1.339 -4.273", "Si 0.005 -1.436 4.28", "Si -0.005 -1.436 -4.28"]}}, "run_times": ["r²SCAN relaxation of the perfect crystal in our DFT code (6 atoms): 26 s on 8 vCPUs (AMD EPYC).", "r²SCAN relaxations from several starts, without symmetry, in our DFT code, 2 runs (96 atoms): 1,216 to 1,444 s each on 16 vCPUs (Intel Xeon).", "r²SCAN search for lower electronic states in our DFT code, 2 runs (96 atoms): 375 to 790 s each on 16 vCPUs (AMD EPYC 9R45, Intel Xeon Platinum 8488C).", "PBEsol stresses of the perfect crystal, for its volume, in our DFT code (6 atoms): 46 s on 8 vCPUs (AMD EPYC).", "PBEsol search for lower electronic states in our DFT code, 2 runs (96 atoms): 127 to 435 s each on 16 vCPUs (AMD EPYC 9755, AMD EPYC 9R45).", "RPBE stresses of the perfect crystal, for its volume, in our DFT code (6 atoms): 32 s on 8 vCPUs (AMD EPYC).", "RPBE search for lower electronic states in our DFT code, 2 runs (96 atoms): 154 to 448 s each on 16 vCPUs (AMD EPYC, AMD EPYC 9755).", "r²SCAN relaxation in our DFT code, 2 runs (192 atoms): 435 to 521 s each on 16 vCPUs (AMD EPYC 9755, Intel Xeon 6975P-C).", "r²SCAN residual resistivity in our DFT code, 6 runs (96 to 192 atoms): 196 to 574 s each on 16 vCPUs (AMD EPYC, Intel Xeon, Intel Xeon 6975P-C).", "PBEsol residual resistivity in our DFT code, 2 runs (192 atoms): 260 to 706 s each on 16 vCPUs (AMD EPYC 9R45, Intel Xeon).", "RPBE residual resistivity in our DFT code, 2 runs (192 atoms): 262 to 391 s each on 16 vCPUs (AMD EPYC, Intel Xeon).", "LAK stresses of the perfect crystal, for its volume, in our DFT code (6 atoms): 49 s on 8 vCPUs (AMD EPYC).", "LAK residual resistivity in our DFT code, 2 runs (192 atoms): 225 to 637 s each on 16 vCPUs (AMD EPYC 9755, AMD EPYC 9R45).", "r²SCAN single point on the perfect supercell in our DFT code, 2 runs (96 to 192 atoms): 23 to 41 s each on 16 vCPUs (AMD EPYC).", "PBEsol single point on the perfect supercell in our DFT code (192 atoms): 27 s on 16 vCPUs (AMD EPYC).", "RPBE single point on the perfect supercell in our DFT code (192 atoms): 26 s on 16 vCPUs (AMD EPYC).", "r²SCAN stresses of the perfect crystal, for its volume, in our DFT code (6 atoms): 47 s on 8 vCPUs (AMD EPYC)."]}